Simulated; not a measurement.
{"formula": "Na2SrBr2Cl2", "space_group": "C2/m", "property": "spin–orbit splittings at the band edges", "method": {"name": "r²SCAN with spin–orbit coupling", "program": "dft", "known_error": "In our tests on 11 semiconductors with no atom heavier than tellurium, r²SCAN's split-off energies were typically 5% under the measured ones (in Carrier and Wei, arXiv:cond-mat/0403409), while its gaps are usually too narrow, and its spin splittings have had only one test against measurement (Sakano et al., arXiv:1205.3005)."}, "notes": ["The bands, and so the gap, were made self-consistent with spin–orbit coupling, with no atom moved.", "The crystal has an inversion, which with time reversal keeps every level twofold, so no band's spins are split.", "The remaining notes are on the crystal's structure and ground state.", "The gap of a halide in r²SCAN+rVV10 is typically 25 to 35% too narrow, by our tests."], "values": {"r²SCAN_gap_without_the_coupling_eV": 4.87, "r²SCAN_gap_with_the_coupling_eV": 4.79, "valence_top_at": "Γ", "conduction_bottom_at": "Γ", "valence_spin_splitting_meV": 0, "valence_spin_splitting_coefficient_α_eV_Å": 0, "conduction_spin_splitting_meV": 0, "conduction_spin_splitting_coefficient_α_eV_Å": 0}, "structure": {"cell": {"a": 14.787, "b": 4.233, "c": 6.914, "beta": 111.83}, "sites": [["Na", "4i", 0.2754, 0, 0.2859], ["Sr", "2a", 0, 0, 0], ["Br", "4i", 0.1215, 0, 0.4561], ["Cl", "4i", 0.3626, 0, 0.9982]], "relaxed_in": "r²SCAN+rVV10", "starting_structure": "a calculated one from the Alexandria database"}, "ground_state": {"method": "r²SCAN+rVV10", "program": "dft", "energy_above_hull_meV_per_atom": 92, "magnetic_order": "none"}, "notes_on_the_results": {"notes": ["Without the coupling, neither edge is a threefold level that lies clear of the other bands, so no split-off energy is given.", "The remaining notes are on the crystal's structure and ground state.", "The crystal's relaxation began in space group P-1 with 7 atoms in the primitive cell, and ended within 0.03 Å of the higher symmetry of space group C2/m."]}, "run_times": {"this_property": ["r²SCAN single point, 2 runs (7 atoms): 14 s (54 k-points) and 30 s (210 k-points) on 4 vCPUs (Intel Xeon).", "r²SCAN single point with band energies (7 atoms, 54 k-points, bands at 184 k-points): 8 s on 16 vCPUs (Intel Xeon).", "r²SCAN single point with band energies (7 atoms, 54 k-points, bands at 8 k-points): 8 s on 4 vCPUs (Intel Xeon).", "r²SCAN+SOC single point with band energies (7 atoms, 54 k-points, with a search for the band edges over many further k-points): 11 s on 16 vCPUs (Intel Xeon).", "Together these used 8.5 vCPU-minutes."]}}